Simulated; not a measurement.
{"formula": "Au6ZnSn2", "space_group": "Cmmm", "property": "Mössbauer parameters", "of": {"nucleus": "197Au"}, "method": {"name": "r²SCAN", "program": "dft", "known_error": "Those of linear gold(I) were 11 to 38% too small, and those of square-planar gold(III) up to 1.9 mm/s off, most of all where the measured one is near zero."}, "notes": ["Spin–orbit coupling is left out, which can move the gradients at and beside Au and Sn. In our tests it moved some heavy elements' by next to nothing, and Bi's in Bi₂Se₃ by over half.", "Where the asymmetry is near 1, the signs and Vzz's axis say little."], "structure": {"cell": {"a": 7.313, "b": 13.827, "c": 3.564}, "sites": [["Au", "4g", 0.2079, 0, 0], ["Au", "8q", 0.1953, 0.3463, 0.5], ["Zn", "2c", 0.5, 0, 0.5], ["Sn", "4i", 0, 0.1928, 0]], "relaxed_in": "r²SCAN", "starting_structure": "a calculated one from the Alexandria database"}, "values": {"sites": {"Au1": {"isomer_shift_mm_per_s": null, "quadrupole_splitting_mm_per_s": 1.18, "Vzz_1e21_V_per_m2": 10.1, "asymmetry": 0.78, "Vzz_axis": "along a (towards a neighbouring Au)"}, "Au2": {"isomer_shift_mm_per_s": null, "quadrupole_splitting_mm_per_s": -1.48, "Vzz_1e21_V_per_m2": -12.5, "asymmetry": 0.87, "Vzz_axis": "along its bonds to Au and Zn"}}}, "ground_state": {"method": "r²SCAN", "program": "dft", "energy_above_hull_meV_per_atom": 97, "magnetic_order": "none"}, "notes_on_the_results": {"notes": ["The parameters are for atoms at rest. Velocities are for the γ ray of 77.3 keV. The splitting has the sign of eQVzz, for the ground level's tabulated quadrupole moment Q of +547 mb (Stone, IAEA, INDC(NDS)-0833, 2021). A site's number counts its element's sites in the structure's order.", "At Au1 the isomer shift comes out as +1.13 mm/s.", "At Au2 the isomer shift comes out as +2.10 mm/s.", "By Löwdin's projections in the DFT code, Au1's d orbitals hold 9.77 electrons, and dxy + dx²−y² − (dxz + dyz)/2 − dz² is −0.02, with z along the axis of Vzz; Au2's d orbitals hold 9.71 electrons, and dxy + dx²−y² − (dxz + dyz)/2 − dz² is +0.02, with z along the axis of Vzz. These counts move charge from anions to cations, so they compare only between sites with like neighbours, and to about 0.03 electron. A positive imbalance makes Vzz more positive, but uneven p orbitals, which aren't counted, often outweigh it.", "The isomer shift is against a source in Pt, from the density at the nucleus by a straight line that is fitted to the measured shifts of 12 sites. It misses those by nearly a fifth of their range, so the shift isn't given as a value."]}, "run_times": {"this_property": ["r²SCAN single point with electric field gradients (9 atoms, 2,176 k-points): 88 s on 4 vCPUs (Intel Xeon).", "r²SCAN single point with electric field gradients on a coarser k-mesh as a check (9 atoms, 1,080 k-points): 71 s on 4 vCPUs (Intel Xeon).", "r²SCAN single point (9 atoms, 504 k-points): 75 s on 4 vCPUs (Intel Xeon).", "Together these used 16 vCPU-minutes."]}}